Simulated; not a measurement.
{"formula": "As2Se3", "space_group": "P2_1/c", "property": "a dopant's or impurity's charge states, levels and formation energy", "of": {"defect": "C on Se's site", "site": ["Se", "4e", 0.1281, 0.6193, 0.5974]}, "series": ["Guests on Se's site in As2Se3 (P2_1/c)", "C on Se's site in different crystals"], "results": {"r²SCAN+rVV10": {"method": {"name": "r²SCAN+rVV10 supercell at one k-point, searched from several starting structures in PBEsol, corrected for its size, and set against HSE06's band edges, with the energies of the states that are stable or nearly so from a larger supercell of 120 atoms at four k-points", "program": "VASP 6.6.1 for the supercells and the alignment of the band edges, and our DFT code for the host's permittivities, gap in HSE06 and competing phases, with our own scripts for the search, the relaxations and the size correction", "known_error": "As it's run here, against 16 measured levels of s and p elements on a site (12 in Si or Ge), this method was 0.09 eV off on average, or 7% of the gap (34% at worst), where guessing mid-gap is 31% off. That passed our mark. It gave no value for 2 more. The tests of the method as it's run here weren't blind: the calculation, and our rules for which values count, were refined after results on those cases had been seen, though nothing was fitted to them. Formation energies were checked only for 8 interstitial 3d metals in Si, and were 0.43 eV (16%) from measured ones on average, and mostly too low.", "formation_energies": "They are VASP's, all raised by 0.02 eV, which is our DFT code's difference from it on single points at a charge of 0, each with its own elements. That is because VASP's PAW files here are lighter."}, "values": {"host_band_gap_in_HSE06_eV": 2.0, "stable_charges": [2, 0, -2], "further_charges_may_be_stable": true, "transition_levels": [{"charges": "+2/0", "above_valence_band_eV": 0.14, "below_conduction_band_eV": 1.85}, {"charges": "0/-2", "above_valence_band_eV": 1.56, "below_conduction_band_eV": 0.43}], "formation_energy_with_fermi_level_at_valence_band_top_eV": {"+2": 2.57, "+1": 3.47, "0": 2.86, "-1": 4.65, "-2": 5.99}, "formation_energy_with_fermi_level_in_mid_gap_eV": 2.86, "growth_for_these_energies": {"favours_the_defect": "most", "chemical_potentials_from_elements_at_0_K_eV": {"C": 0.0, "Se": -0.23}, "in_equilibrium_with": ["elemental As", "elemental C"]}, "capture_of_a_carrier": {"check_of_the_relaxation_energy": {"method": "r²SCAN+rVV10 in VASP, on its own structures, corrected for each cell's size", "in_the_first_supercell_at_one_k_point_eV": 0.32, "in_120_atoms_with_four_k_points_eV": 0.33}, "charge_before": -2, "captures": "hole", "zero_phonon_line_eV": 1.34, "relaxation_energy_eV": 0.32, "mean_phonon_energy_meV": 25, "huang_rhys_factor": 12.7, "classical_barrier_to_nonradiative_capture_eV": 0.8, "emission_peak_if_radiative_eV": 1.01, "emission_width_at_300_K_eV": 0.32}}, "bader_charges": {"method": "Bader's partition of r²SCAN+rVV10's density in our DFT code, on VASP's structures and spins, in units of e. They are usually much smaller than formal charges.", "by_the_cell's_charge": {"+2": {"atom_that_it_replaces": -0.33, "nearest_neighbours": [{"element": "As", "count": 2, "mean_charge": 0.74, "in_the_perfect_crystal": 0.54}, {"element": "Se", "count": 2, "mean_charge": 0.01, "in_the_perfect_crystal": -0.39}]}, "0": {"guest": -0.99, "atom_that_it_replaces": -0.33, "nearest_neighbours": [{"element": "As", "count": 3, "mean_charge": 0.66, "in_the_perfect_crystal": 0.54}, {"element": "Se", "count": 1, "mean_charge": -0.06, "in_the_perfect_crystal": -0.39}]}, "−2": {"guest": -1.3, "atom_that_it_replaces": -0.33, "nearest_neighbours": [{"element": "As", "count": 3, "mean_charge": 0.74, "in_the_perfect_crystal": 0.54}]}}}, "second_code": {"method": "Our DFT code repeated the stable states in r²SCAN+rVV10 as single points on VASP's structures and spins, with its own PAW files and its own energies of the elements. It then searched each for a lower electronic state, with the spin free and the atoms held. The structures, the band edges, any change in a larger supercell and any hydrogen-like estimate are taken from the first calculation, so those aren't checked.", "levels_above_valence_band": {"(+2/0)": {"VASP_eV": 0.14, "dft_eV": 0.14, "difference_as_percent_of_the_gap": -0.1}, "(0/−2)": {"VASP_eV": 1.56, "dft_eV": 1.58, "difference_as_percent_of_the_gap": 0.7}}, "formation_energy_from_the_elements_in_mid_gap": {"VASP_eV": 3.07, "dft_eV": 3.09, "difference_as_percent": 0.7}, "search_by_charge": {"+2": "It found no state more than 0.05 eV lower.", "0": "It found no state more than 0.05 eV lower.", "−2": "It found no state more than 0.05 eV lower."}}, "g0w0": {"method": "Our DFT code ran G₀W₀ from r²SCAN, without spin–orbit coupling, on the host's own cell, with a k-mesh of 4×2×2, and on the defect's closed shells, with the supercell's 60 sites and one k-point. A closed shell's quasiparticle gives the level with the atoms held, and our own code corrects that for the cell's size, taking its charge as a point. VASP's energy of the relaxation that follows is added where an electron leaves, and subtracted where one arrives. A level that takes several electrons at once is the mean of its steps. These levels weren't converged in the cell's size or checked against measurements, and a d or f level can depend strongly on the functional from which G₀W₀ starts.", "host's_gap_eV": 2.13, "levels": {"(+2/0)": {"r²SCAN+rVV10's_level_as_percent_of_HSE06's_gap": 7, "no_value_in_G₀W₀": "Some of the charge went to a band."}}}}, "HSE06": {"method": {"name": "HSE06 supercell at one k-point, with the atoms relaxed from where r²SCAN+rVV10 left them after a search in PBEsol, and corrected for its size, with r²SCAN+rVV10's changes of energy in a larger supercell of 120 atoms at four k-points", "program": "Our DFT code, after the semilocal runs in VASP 6.6.1, with our own scripts for the search, the relaxations and the size correction", "known_error": "As it's run here, against 18 measured levels of s and p elements on a site (13 in Si or Ge), this method was 0.08 eV off on average, or 9% of the gap (36% at worst), and mostly too high, where guessing mid-gap is 32% off. That passed our mark. The tests of the method as it's run here weren't blind: the calculation, and our rules for which values count, were refined after results on those cases had been seen, though nothing was fitted to them."}, "values": {"host_band_gap_eV": 2.04, "stable_charges": [2, 0, -2], "further_charges_may_be_stable": true, "transition_levels": [{"charges": "+2/0", "above_valence_band_eV": 0.23, "below_conduction_band_eV": 1.81}, {"charges": "0/-2", "above_valence_band_eV": 1.69, "below_conduction_band_eV": 0.35}]}}, "DD-RSH-CAM": {"method": {"name": "DD-RSH-CAM supercell at one k-point, with the atoms relaxed from where r²SCAN+rVV10 left them after a search in PBEsol, and corrected for its size, with r²SCAN+rVV10's changes of energy in a larger supercell of 120 atoms at four k-points", "program": "Our DFT code, after the semilocal runs in VASP 6.6.1, with our own scripts for the search, the relaxations and the size correction", "known_error": "As it's run here, against 16 measured levels of s and p elements on a site (13 in Si or Ge), this method was 0.10 eV off on average, or 10% of the gap (42% at worst), and mostly too high, where guessing mid-gap is 31% off. That passed our mark. It gave no value for 2 more. The tests of the method as it's run here weren't blind: the calculation, and our rules for which values count, were refined after results on those cases had been seen, though nothing was fitted to them."}, "values": {"host_band_gap_eV": 2.16, "stable_charges": [2, 0, -2], "further_charges_may_be_stable": true, "transition_levels": [{"charges": "+2/0", "above_valence_band_eV": 0.3, "below_conduction_band_eV": 1.85}, {"charges": "0/-2", "above_valence_band_eV": 1.75, "below_conduction_band_eV": 0.41}]}}}, "formation_energy_from_the_elements_in_mid_gap": {"about": "The guest comes from its element at 0 K, and any atom that it replaces returns to its own, so no compound limits their chemical potentials. The Fermi level is in the middle of HSE06's gap, and each method has its own lowest charge there. The elements have r²SCAN's structures and magnetic orders in each method, but for weak moments and moves worth under 0.05 eV, and any change that r²SCAN found in a larger supercell is added in each. Unless it's noted otherwise, the r²SCAN and rev-vdW-DF2 values are VASP's, shifted by our DFT code's difference from it on single points in r²SCAN. The HSE06 value comes from the same code and supercells as its levels, with no dispersion forces. The rev-vdW-DF2 value comes from single points in VASP on r²SCAN's structures and spins, at each charge within 0.5 eV of the lowest in r²SCAN. HSE06's and rev-vdW-DF2's formation energies haven't been checked against measurements.", "r²SCAN+rVV10": {"program": "VASP, shifted towards our DFT code", "charge": 0, "energy_eV": 3.09}, "HSE06": {"program": "our DFT code", "charge": 0, "energy_eV": 2.93, "by_charge_with_fermi_level_at_valence_band_top_eV": {"+2": 2.47, "0": 2.93, "−2": 6.3}}, "rev-vdW-DF2": {"program": "VASP, shifted towards our DFT code", "charge": 0, "energy_eV": 3.08}, "agreement": {"on_the_sign": "they agree", "spread_eV": 0.16, "spread_as_percent_of_the_mean_size": 5}}, "explaining_quantities": {"about": "These are for the first supercell, and the charges that came out stable, except those whose energy is only an estimate. Each functional relaxes from the last one's structure, and stops once it's predicted to gain under 8 meV more (16 in r²SCAN, after its first step), so distances may be a few hundredths of an Å off its own minimum, or still the last one's. One k-point can split bonds that should be equal, by as much as 6% for a soft centre in a narrow gap, and so a splitting of that size doesn't show a real distortion. A guest's move off its site may be false too. Orbitals are Kohn–Sham ones at the supercell's one k-point, which misses the band edges, and count from that functional's own valence-band top with no correction for the cell's charge, so they aren't transition levels. The nearest atoms needn't all be bonded.", "host_band_edges_on_r²SCAN+rVV10's_structure_with_the_mean_potentials_aligned": {"r²SCAN+rVV10": {"valence_band_top_eV": 0.0, "conduction_band_bottom_eV": 1.48}, "HSE06": {"valence_band_top_eV": -0.25, "conduction_band_bottom_eV": 1.75}}, "host_static_permittivity_in_r²SCAN_principal_values": [7.4, 12.0, 14.9], "r²SCAN+rVV10": {"moments_and_shares": "within VASP's atomic spheres", "nearest_atoms_of_the_replaced_atom_Å": {"As": [2.4, 2.42]}, "by_charge": {"+2": {"nearest_atoms_Å": {"Se": [1.98, 2.06], "As": [1.99, 2.0]}, "guest_off_its_site_Å": 1.89, "largest_move_of_a_host_atom_Å": 0.9, "the_cell's_moment_μB": 0, "highest_filled_orbital": {"eV": -0.13, "percent_on_the_guest": 0}, "lowest_empty_orbital": {"eV": 1.09, "percent_on_the_guest": 4}}, "0": {"nearest_atoms_Å": {"Se": [1.96], "As": [2.01, 2.01, 2.02]}, "guest_off_its_site_Å": 2.02, "largest_move_of_a_host_atom_Å": 1.0, "the_cell's_moment_μB": 0, "highest_filled_orbital": {"eV": -0.15, "percent_on_the_guest": 4}, "lowest_empty_orbital": {"eV": 1.62, "percent_on_the_guest": 1}}, "-2": {"nearest_atoms_Å": {"As": [1.88, 1.88, 1.9]}, "guest_off_its_site_Å": 1.2, "largest_move_of_a_host_atom_Å": 0.7, "the_cell's_moment_μB": 0, "highest_filled_orbital": {"eV": 0.43, "percent_on_the_guest": 29}, "lowest_empty_orbital": {"eV": 1.59, "percent_on_the_guest": 1}}}}, "HSE06": {"moments_and_shares": "Hirshfeld's and Voronoi's, in our DFT code", "nearest_atoms_of_the_replaced_atom_Å": {"As": [2.38, 2.41]}, "by_charge": {"+2": {"nearest_atoms_Å": {"Se": [1.96, 2.03], "As": [1.98, 1.99]}, "guest_off_its_site_Å": 1.9, "largest_move_of_a_host_atom_Å": 0.91, "the_cell's_moment_μB": 0, "highest_filled_orbital": {"eV": -0.12, "percent_on_the_guest": 0}, "lowest_empty_orbital": {"eV": 1.75, "percent_on_the_guest": 4}}, "0": {"nearest_atoms_Å": {"Se": [1.95], "As": [2.0, 2.01, 2.01]}, "guest_off_its_site_Å": 2.0, "largest_move_of_a_host_atom_Å": 1.01, "the_cell's_moment_μB": 0, "highest_filled_orbital": {"eV": -0.15, "percent_on_the_guest": 4}, "lowest_empty_orbital": {"eV": 2.19, "percent_on_the_guest": 1}}, "-2": {"nearest_atoms_Å": {"As": [1.88, 1.88, 1.89]}, "guest_off_its_site_Å": 1.2, "largest_move_of_a_host_atom_Å": 0.72, "the_cell's_moment_μB": 0, "highest_filled_orbital": {"eV": 0.51, "percent_on_the_guest": 35}, "lowest_empty_orbital": {"eV": 2.19, "percent_on_the_guest": 1}}}}, "DD-RSH-CAM": {"moments_and_shares": "Hirshfeld's and Voronoi's, in our DFT code", "nearest_atoms_of_the_replaced_atom_Å": {"As": [2.38, 2.41]}, "by_charge": {"+2": {"nearest_atoms_Å": {"Se": [1.95, 2.04], "As": [1.98, 1.99]}, "guest_off_its_site_Å": 1.89, "largest_move_of_a_host_atom_Å": 0.91, "the_cell's_moment_μB": 0, "highest_filled_orbital": {"eV": -0.13, "percent_on_the_guest": 0}, "lowest_empty_orbital": {"eV": 1.88, "percent_on_the_guest": 4}}, "0": {"nearest_atoms_Å": {"Se": [1.95], "As": [2.0, 2.0, 2.01]}, "guest_off_its_site_Å": 2.0, "largest_move_of_a_host_atom_Å": 1.02, "the_cell's_moment_μB": 0, "highest_filled_orbital": {"eV": -0.15, "percent_on_the_guest": 4}, "lowest_empty_orbital": {"eV": 2.31, "percent_on_the_guest": 1}}, "-2": {"nearest_atoms_Å": {"As": [1.88, 1.88, 1.89]}, "guest_off_its_site_Å": 1.19, "largest_move_of_a_host_atom_Å": 0.72, "the_cell's_moment_μB": 0, "highest_filled_orbital": {"eV": 0.5, "percent_on_the_guest": 35}, "lowest_empty_orbital": {"eV": 2.32, "percent_on_the_guest": 1}}}}}, "structure": {"host": {"relaxed_in": "r²SCAN+rVV10", "relaxed_by": "our DFT code", "cell": {"a": 4.322, "b": 9.996, "c": 12.807, "beta": 109.2}, "sites": [["As", "4e", 0.108, 0.1757, 0.4892], ["As", "4e", 0.3747, 0.1973, 0.7645], ["Se", "4e", 0.1281, 0.6193, 0.5974], ["Se", "4e", 0.3178, 0.0911, 0.3468], ["Se", "4e", 0.4401, 0.702, 0.3782]], "starting_structure": "a measured one from the Crystallography Open Database"}, "defect_in_r²SCAN+rVV10": {"supercell_vectors_Å": [[0.0, 9.996, 0.0], [0.104, 0.0, 12.094], [12.967, 0.0, 0.006]], "the_16_nearest_atoms_from_the_guest_by_charge_Å": {"+2": [["Se", -1.64, 0.94, 0.55], ["As", -0.05, 0.26, -1.97], ["As", 0.96, -1.24, 1.24], ["Se", 1.76, 0.96, 0.48], ["Se", 0.05, -0.25, 3.23], ["As", -2.74, -1.12, 1.41], ["Se", 1.98, -1.14, -2.68], ["Se", -1.82, -1.05, -2.9], ["As", 3.52, 0.1, -1.25], ["As", 0.37, 3.75, -1.57], ["As", 0.36, 3.95, 1.73], ["Se", 4.19, -1.9, -0.22], ["Se", -4.27, -1.74, -0.32], ["Se", 1.86, 2.87, -3.3], ["Se", -0.19, -3.95, 2.77], ["As", -0.66, -0.06, -4.85]], "0": [["Se", -0.64, 1.84, -0.23], ["As", 1.81, -0.48, 0.73], ["As", 0.42, 0.5, -1.9], ["As", -1.37, -1.24, 0.83], ["Se", 1.26, 0.46, 2.86], ["Se", 3.08, 1.43, -0.08], ["Se", -3.06, -1.43, -0.84], ["Se", -2.61, 0.19, 2.39], ["Se", -1.04, -0.65, -3.45], ["As", -3.75, 0.71, -1.75], ["Se", 1.06, -3.53, 2.36], ["As", -1.46, -0.9, 4.26], ["Se", -1.18, 3.55, 2.92], ["As", 1.62, 4.38, 1.29], ["Se", 3.44, -0.63, -3.37], ["Se", 0.93, -3.7, -3.02]], "-2": [["As", -1.59, 0.14, 0.99], ["As", 1.61, -0.16, 0.96], ["As", -0.08, 1.24, -1.44], ["Se", -1.88, 2.38, -0.04], ["Se", 0.79, 0.83, 3.07], ["Se", 2.74, 2.01, 0.29], ["Se", -1.45, -0.04, -3.1], ["Se", -3.41, -0.85, -0.44], ["Se", 2.59, -0.07, -2.89], ["Se", 0.47, -2.99, 2.62], ["Se", 0.42, -3.16, -2.68], ["Se", -1.89, -3.99, -0.11], ["As", 4.13, 1.18, -1.47], ["As", -4.23, 1.14, -1.47], ["Se", 2.48, -4.02, -0.1], ["Se", 4.86, -0.87, -0.44]]}}}, "notes": {"on all the methods": ["Charges from +2 to −2 were calculated, in a supercell of 60 atoms whose images lie 10.0 Å apart. There, at one mean-value k-point, away from Γ, VASP relaxed 176 defect structures with PBEsol, and then, with r²SCAN+rVV10, the best at each charge that the defect held. A relaxation stops, often at its first step in the second functional, once it is predicted to gain under 4 meV more in the first or 8 meV in the second (16 after its first step), and that gain is counted. One that runs out of steps may have up to 50 meV left. The size correction (after Kumagai and Oba) uses a static permittivity of 7.4 to 14.9 by axis. Of the structures in PBEsol, 48 began from random distortions on the reported site, at charges of +2, 0, −1 and −2, and two of these came to no usable end. Where PBEsol left other forms near the best there, the lowest few were relaxed in r²SCAN+rVV10 too. Last, eight in PBEsol began from the best structure of a nearby charge. That stage found no clearly lower state that is counted. Since the first supercell's size can decide between close structures, one more of them, at a charge of +2, was relaxed in r²SCAN+rVV10 in a larger one too. No clearly lower state came of that. Each of three sites of Se had its own search through the charges. The numbers here are for the site Se1, on which the defect costs least in r²SCAN+rVV10, to within 0.05 eV, at a charge of 0.", "The levels on the other sites are only for information, and are from r²SCAN+rVV10's energies in the first supercell, counted from HSE06's valence-band top. On Se2 it costs 0.72 eV more in mid-gap, and has (+2/+1) at 0.10 eV; (+1/0) at 0.60 eV; (0/−2) at 0.99 eV. On Se3 it costs 1.26 eV more in mid-gap, and has (+1/0) at 0.63 eV; (0/−1) at 1.32 eV; (−1/−2) at 1.72 eV, though that isn't settled. On Se3 the levels aren't settled, since at a charge of −2 a rearrangement reached the far half of the cell. Started from the same rearrangement, the perfect supercell gains nothing that matters in PBEsol, so the rearrangement is the defect's own, and reaches too far for this cell. So a lower state on another site may have been missed.", "At a charge of 0 it has moved so far that it is really an interstitial beside a vacancy.", "Only the nearest neighbours are listed, so longer bonds may be left out.", "An element's sites are numbered in the order in which the structure lists them.", "Every value leaves out spin–orbit coupling, which in r²SCAN+rVV10 hardly changes the host's gap.", "The host was relaxed with its symmetry kept. On a coarser k-mesh that both codes took, VASP's gap with the supercell's PAW files differs from our DFT code's in HSE06 by −0.006 eV (−0.3%), and in DD-RSH-CAM by +0.011 eV (+0.5%).", "DD-RSH-CAM's share of exact exchange comes from the electronic permittivity in r²SCAN, and wasn't made self-consistent. Fitted to the screening in the random-phase approximation on r²SCAN's bands, its inverse range is 1.20 Å⁻¹.", "The search can still miss a lower structure. In 91 settled defects of a random sample, twelve further random starting structures at each charge that they held lowered the least energy at some Fermi level by over 0.1 eV in 11, in r²SCAN's first supercell. The median of those falls was 0.4 eV (17% of the gap), and the largest 1.9 eV. Counting unstable charges too, 27 of 424 states fell by over 0.1 eV. This record's values include no such further random structures.", "To scale any error here, 0.1 eV is 5% of this crystal's gap in HSE06. The tests and other runs of ours that the methods' notes cite mostly used earlier builds of the programs."], "on r²SCAN+rVV10": ["Aligned by the mean electrostatic potential, HSE06's valence-band top lies 0.25 eV below r²SCAN+rVV10's, and its conduction-band bottom 0.26 eV above r²SCAN+rVV10's, whose gap is 1.48 eV with the supercell's settings. Unless it is said below, a deep level stays put while those edges move, so its depth changes by that edge's shift.", "With r²SCAN+rVV10, VASP also relaxed the states that are stable or nearly so in a larger supercell, of 120 atoms whose images lie 15.7 Å apart, and corrected them likewise. That changed their energies by −0.14 eV at +2, −0.01 eV at +1, −0.03 eV at 0, +0.02 eV at −1 and 0.00 eV at −2. In that cell they and the perfect crystal were last relaxed with four k-points in place of one, which by itself changed their energies by up to 0.02 eV. The results include those changes, while the structures and the relaxation that follows a capture are the first cell's. Any other charge takes the change of the nearest one that was repeated. Counting from the valence-band top, the first cell alone gave (+2/0) at 0.09 eV; (0/−2) at 1.55 eV.", "The level (+2/0) takes more than one electron at once (negative U), and there the charge +1 lies 0.76 eV higher. The level (0/−2) takes more than one electron at once (negative U), and there the charge −1 lies 0.23 eV higher.", "At a charge of −2, it has 3 As at 1.89 Å, where Se had 2 As at 2.39 to 2.42 Å, and lies 1.2 Å off the site, and 2 As atoms have moved 0.6 to 0.7 Å towards the defect's site. At a charge of 0, it has 1 Se at 1.96 Å and 3 As at 2.01 Å, where Se had 2 As at 2.39 to 2.42 Å, and lies 2.0 Å off the site, and one As atom has moved 1.0 Å off its site. At a charge of +2, it has 2 Se at 1.98 to 2.06 Å and 2 As at 2.00 Å, where Se had 2 As at 2.39 to 2.42 Å, and lies 1.9 Å off the site, and one As atom has moved 0.9 Å off its site.", "At a charge of −2 the defect can capture a hole from the valence-band top, which frees 1.34 eV. The atoms then move, by 3.1 amu^½ Å in mass-weighted distance, and give 0.32 eV to phonons, so the emission peaks at 1.01 eV. Of that relaxation, 0.03 eV is the correction for the cell's size, mostly for the ions' polarisation beyond it. The motion and its forces are only those within the cell. By the forces that set off that motion, the phonons' mean energy is 25 meV, and so the Huang–Rhys factor is 13. That makes the band 0.21 eV wide at half its height in the cold, and 0.32 eV at 300 K. The two states' parabolas cross 0.80 eV up, which is the classical barrier to capture without light. Any error in HSE06's gap passes into these energies. This capture is at the level (−1/−2), 1.34 eV above the valence-band top and 0.66 eV below the conduction-band bottom. That isn't among the levels above, since the state at a charge of −1 misses being stable by 0.23 eV where it comes nearest. In that state, with one unpaired electron and 53% of the atoms' spin on one C, it has 3 As at 1.95 Å, where Se had 2 As at 2.39 to 2.42 Å, and lies 1.2 Å off the site. Stiff modes rule the phonons' mean energy, so the Huang–Rhys factor is a lower bound. In our tests of an earlier version of this method in GaN, emission peaks were 0.15 to 0.9 eV too low, or 4 to 26% of its gap.", "At a charge of +2 and 0 at least one starting structure didn't settle, or moved atoms too far out for this cell, and is left out. That near the valence-band top, and at so high a charge, (+2/0) may not lie in the gap at all, given the error of the correction for the cell's size. The search stops at a charge of +2, though the defect may have more electrons to lose. So a level may be missing, and the formation energy too high where the Fermi level is low. Runs beyond it were made, but some didn't settle or moved atoms too far out for this cell.", "The level (+2/0) lies inside r²SCAN's own valence band, and would leave the gap if it moved with that edge to HSE06's.", "The chemical potentials rest on energies at 0 K in r²SCAN+rVV10, by our DFT code, of the elements, the host and any competing phases, each relaxed within its symmetry and searched for lower magnetic states in small cells. Those phases were picked from lists of known and predicted crystals by earlier calculations and learned potentials' estimates, so one may have been missed. Unmeasured cells that seem to be only the host with a little of the guest weren't counted."], "on HSE06": ["Our DFT code then relaxed the perfect cell and six of the defect's structures in HSE06, on the same lattice but without dispersion forces. The perfect cell's atoms moved by up to 0.04 Å, which gained 0.12 eV, and the defect's structures were given the same moves beforehand. The valence-band top and the gap of 2.04 eV are HSE06's by our DFT code for the crystal's own cell, whose atoms were relaxed likewise, but on a k-mesh and with its symmetry kept. That widened the gap by 0.04 eV.", "At each structure's end our DFT code searched for a lower electronic state, with the net spin free. The atoms were held in that search, so it can miss a state that is lower only once they have moved. For the states that count it found none more than 0.03 eV lower.", "With r²SCAN+rVV10, VASP also relaxed the states that are stable or nearly so in a larger supercell, of 120 atoms whose images lie 15.7 Å apart, and corrected them likewise. That changed their energies by −0.14 eV at +2, −0.01 eV at +1, −0.03 eV at 0, +0.02 eV at −1 and 0.00 eV at −2. In that cell they and the perfect crystal were last relaxed with four k-points in place of one, which by itself changed their energies by up to 0.02 eV. HSE06 wasn't run in that cell, and its energies at those charges are given the same changes. Any other charge takes the change of the nearest one that was repeated.", "As the Fermi level rises through the gap, the defect's charge goes from +2 to 0, then −2. (+2/0) lies 0.23 eV above the valence-band top and 1.81 eV below the conduction-band bottom. It takes more than one electron at once (negative U), and there the charge +1 lies 0.87 eV higher. (0/−2) lies 1.69 eV above the valence-band top and 0.35 eV below the conduction-band bottom. It takes more than one electron at once (negative U), and there the charge −1 lies 0.30 eV higher.", "Counting from the valence-band top, the study from r²SCAN+rVV10's energies, in HSE06's gap of 2.00 eV on r²SCAN's structure, has (+2/0) at 0.15 eV; (0/−2) at 1.56 eV.", "At a charge of −2, it has 3 As at 1.88 Å, where Se had 2 As at 2.38 to 2.41 Å, and lies 1.2 Å off the site, and 2 As atoms have moved 0.6 to 0.7 Å towards the defect's site. At a charge of 0, it has 1 Se at 1.95 Å and 3 As at 2.01 Å, where Se had 2 As at 2.38 to 2.41 Å, and lies 2.0 Å off the site, and one As atom has moved 1.0 Å off its site. At a charge of +2, it has 2 Se at 1.96 to 2.03 Å and 2 As at 1.99 Å, where Se had 2 As at 2.38 to 2.41 Å, and lies 1.9 Å off the site, and one As atom has moved 0.9 Å off its site.", "The defect's own relaxation in HSE06 gained 0.09 eV at +2, 0.05 eV at +1, 0.03 eV at 0, 0.03 eV at −1 and 0.04 eV at −2.", "The following capture's numbers are only for information, and aren't settled, since one of its two states isn't counted as stable. At a charge of −2 the defect can capture a hole from the valence-band top, which frees 1.38 eV. The atoms then move, by 3.4 amu^½ Å in mass-weighted distance, and give 0.33 eV to phonons, so the emission peaks at 1.05 eV. Of that relaxation, 0.03 eV is the correction for the cell's size, mostly for the ions' polarisation beyond it. The motion and its forces are only those within the cell. By the forces that set off that motion, the phonons' mean energy is 25 meV, and so the Huang–Rhys factor is 13. That makes the band 0.22 eV wide at half its height in the cold, and 0.32 eV at 300 K. The two states' parabolas cross 0.83 eV up, which is the classical barrier to capture without light. Any error in HSE06's gap passes into these energies. This capture is at the level (−1/−2), 1.38 eV above the valence-band top and 0.65 eV below the conduction-band bottom. That isn't among the levels above, since the state at a charge of −1 misses being stable by 0.30 eV where it comes nearest. In that state, with one unpaired electron and 55% of the atoms' spin on one C, it has 3 As at 1.92 to 1.95 Å, where Se had 2 As at 2.38 to 2.41 Å, and lies 1.2 Å off the site.", "At a charge of +2 and 0 at least one starting structure didn't settle, or moved atoms too far out for this cell, and is left out. That near the valence-band top, and at so high a charge, (+2/0) may not lie in the gap at all, given the error of the correction for the cell's size. The search stops at a charge of +2, though the defect may have more electrons to lose. So a level may be missing where the Fermi level is low. Runs beyond it were made, but some didn't settle or moved atoms too far out for this cell."], "on DD-RSH-CAM": ["Our DFT code then relaxed the perfect cell and six of the defect's structures in DD-RSH-CAM, on the same lattice but without dispersion forces. The perfect cell's atoms moved by up to 0.04 Å, which gained 0.12 eV, and the defect's structures were given the same moves beforehand. The valence-band top and the gap of 2.16 eV are DD-RSH-CAM's by our DFT code for the crystal's own cell, whose atoms were relaxed likewise, but on a k-mesh and with its symmetry kept. That widened the gap by 0.04 eV. DD-RSH-CAM's share of exact exchange falls from 100% at short range to 11% at long range, which is the inverse of the crystal's electronic permittivity, and is half way between at 0.4 Å.", "At each structure's end our DFT code searched for a lower electronic state, with the net spin free. The atoms were held in that search, so it can miss a state that is lower only once they have moved. For the states that count it found none more than 0.03 eV lower.", "With r²SCAN+rVV10, VASP also relaxed the states that are stable or nearly so in a larger supercell, of 120 atoms whose images lie 15.7 Å apart, and corrected them likewise. That changed their energies by −0.14 eV at +2, −0.01 eV at +1, −0.03 eV at 0, +0.02 eV at −1 and 0.00 eV at −2. In that cell they and the perfect crystal were last relaxed with four k-points in place of one, which by itself changed their energies by up to 0.02 eV. DD-RSH-CAM wasn't run in that cell, and its energies at those charges are given the same changes. Any other charge takes the change of the nearest one that was repeated.", "As the Fermi level rises through the gap, the defect's charge goes from +2 to 0, then −2. (+2/0) lies 0.30 eV above the valence-band top and 1.85 eV below the conduction-band bottom. It takes more than one electron at once (negative U), and there the charge +1 lies 0.87 eV higher. (0/−2) lies 1.75 eV above the valence-band top and 0.41 eV below the conduction-band bottom. It takes more than one electron at once (negative U), and there the charge −1 lies 0.25 eV higher.", "Counting from the valence-band top, the study from r²SCAN+rVV10's energies, in HSE06's gap of 2.0 eV, has (+2/0) at 0.15 eV; (0/−2) at 1.56 eV. That puts (+2/0) 1.85 eV and (0/−2) 0.43 eV below HSE06's conduction-band bottom.", "At a charge of −2, it has 3 As at 1.88 Å, where Se had 2 As at 2.38 to 2.41 Å, and lies 1.2 Å off the site, and 2 As atoms have moved 0.6 to 0.7 Å towards the defect's site. At a charge of 0, it has 1 Se at 1.95 Å and 3 As at 2.00 Å, where Se had 2 As at 2.38 to 2.41 Å, and lies 2.0 Å off the site, and one As atom has moved 1.0 Å off its site. At a charge of +2, it has 2 Se at 1.95 to 2.04 Å and 2 As at 1.98 Å, where Se had 2 As at 2.38 to 2.41 Å, and lies 1.9 Å off the site, and one As atom has moved 0.9 Å off its site.", "The defect's own relaxation in DD-RSH-CAM gained 0.09 eV at +2, 0.05 eV at +1, 0.03 eV at 0, 0.03 eV at −1 and 0.04 eV at −2.", "The following capture's numbers are only for information, and aren't settled, since one of its two states isn't counted as stable. At a charge of −2 the defect can capture a hole from the valence-band top, which frees 1.49 eV. The atoms then move, by 3.4 amu^½ Å in mass-weighted distance, and give 0.34 eV to phonons, so the emission peaks at 1.15 eV. Of that relaxation, 0.03 eV is the correction for the cell's size, mostly for the ions' polarisation beyond it. The motion and its forces are only those within the cell. By the forces that set off that motion, the phonons' mean energy is 26 meV, and so the Huang–Rhys factor is 13. That makes the band 0.22 eV wide at half its height in the cold, and 0.33 eV at 300 K. The two states' parabolas cross 0.97 eV up, which is the classical barrier to capture without light. Any error in DD-RSH-CAM's gap passes into these energies. This capture is at the level (−1/−2), 1.49 eV above the valence-band top and 0.66 eV below the conduction-band bottom. That isn't among the levels above, since the state at a charge of −1 misses being stable by 0.25 eV where it comes nearest. In that state, with one unpaired electron and 56% of the atoms' spin on one C, it has 3 As at 1.92 to 1.95 Å, where Se had 2 As at 2.38 to 2.41 Å, and lies 1.2 Å off the site.", "At a charge of +2 and 0 at least one starting structure didn't settle, or moved atoms too far out for this cell, and is left out. The search stops at a charge of +2, though the defect may have more electrons to lose. So a level may be missing where the Fermi level is low. Runs beyond it were made, but some didn't settle or moved atoms too far out for this cell."]}, "run_times": ["HSE06 single point, with a search for lower states, in our DFT code, 2 runs (60 atoms): 493 to 500 s each on 8 vCPUs (AMD EPYC).", "HSE06 relaxation, with a search for lower states, in our DFT code, 8 runs (60 atoms): 732 to 2,602 s each on 8 vCPUs (AMD EPYC, Intel Xeon).", "HSE06 band edges of the host in our DFT code, 2 runs (20 atoms): 71 to 85 s each on 16 vCPUs (AMD EPYC, Intel Xeon).", "HSE06 relaxation of the host's own cell in our DFT code (20 atoms): 133 s on 8 vCPUs (Intel Xeon).", "DD-RSH-CAM single point, with a search for lower states, in our DFT code, 2 runs (60 atoms): 732 to 1,065 s each on 8 vCPUs (AMD EPYC, Intel Xeon).", "DD-RSH-CAM relaxation, with a search for lower states, in our DFT code, 8 runs (60 atoms): 800 to 2,695 s each on 8 vCPUs (AMD EPYC, Intel Xeon).", "DD-RSH-CAM band edges of the host in our DFT code, 2 runs (20 atoms): 46 to 106 s each on 16 vCPUs (AMD EPYC, Intel Xeon).", "DD-RSH-CAM relaxation of the host's own cell in our DFT code (20 atoms): 84 s on 8 vCPUs (AMD EPYC).", "HSE06 single point of a reference in our DFT code, 2 runs (3 to 4 atoms): 16 to 19 s each on 8 vCPUs (AMD EPYC).", "r²SCAN+rVV10 single point, with a search for lower states, in our DFT code, 4 runs (60 atoms): 75 to 251 s each on 8 vCPUs (AMD EPYC, Intel Xeon).", "r²SCAN+rVV10 single point of a reference in our DFT code, 2 runs (3 to 4 atoms): 3 to 10 s each on 8 vCPUs (AMD EPYC, Intel Xeon).", "G₀W₀ of the host in our DFT code (20 atoms): 68 s on 16 vCPUs (Intel Xeon).", "G₀W₀ of a doped supercell in our DFT code, 2 runs (60 atoms): 93 to 94 s each on 16 vCPUs (AMD EPYC)."]}